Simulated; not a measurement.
{"material": "amorphous SiO₂/largely crystalline HfO₂ with an oxide layer of 75% Na and 25% Li", "family": "dipole layers between amorphous silica and largely crystalline hafnia", "design": {"dopant": "Li", "codopant": "Na", "share": 75}, "added_cations_1e14_per_cm2": {"Li": 1.81, "Na": 5.44}, "method": "Learned potentials made this structure. NEP89 quenched the two films, and PET-MAD relaxed them, and then, with every mass set to 25 u, melted the middle of the stack at 5000 K, held it at 3200 K for 4.5 ps, cooled it to 1400 K in 9 ps and then to 100 K, and relaxed it. r²SCAN at 500 eV (PAW, Γ point, dipole correction) then relaxed it for up to 12 steps, towards 0.12 eV/Å. Atoms tagged 0 stayed where the potentials put them, and those tagged 2 moved as one body. The undoped stacks' and crystalline oxides' values were calculated beforehand in the DFT code, with the same PAW files. A threshold shift is the vacuum step of a blank, which is the same stack with a layer of HfO₂, less this stack's.", "check_against_measurements": "This method missed its check: for six elements, differences between mean shifts were 0.32 V off, where 0.25 was allowed and predicting no change gives 0.44. That supports a large change's direction, and not its size. The other quantities are unchecked. No measured shift was compared for Li. No measured shift was compared for Na.", "limits": "There is no silicon channel, gate metal or fixed charge, and the layer was put at the interface by hand. The potentials have no explicit long-range electrostatics. PET-MAD's energies favour large dipoles more than r²SCAN's do, so it probably exaggerates differences between layers. The slab's free faces can set its gap. The melt's height is fixed by an assumed volume for each oxide, which the added thickness mostly repeats.", "note": "This is one small glass. Its step scatters from glass to glass by 0.6 to 1.2 V, depending on the layer, so only the mean of many is a prediction. A state's shares are as the DFT code divides it among the atoms, and another division would give other shares.", "zero_of_the_shifts": "The blank only adds HfO₂ to HfO₂, which should shift nothing, yet its vacuum step lies 0.26 ± 0.05 V from that of the stack with no layer, for an unknown cause. So the zero of these shifts is unsure by about that much, and those from the blank were mostly more negative than the measured ones.", "threshold_shift_of_all_cells_V": {"mean": -1.454, "standard_error": 0.088, "cells": 125, "mean_from_the_stack_with_no_layer": -1.189}, "r2SCAN": {"vacuum_step_hafnia_less_silica_eV": 3.234, "slab_gap_eV": 1.158, "highest_filled_state_shares": {"O": 0.95, "Si": 0.0, "Hf": 0.04, "Na": 0.0, "Li": 0.0}, "lowest_empty_state_shares": {"O": 0.68, "Si": 0.28, "Hf": 0.0, "Na": 0.03, "Li": 0.0}, "threshold_shift_V": -4.63, "largest_force_left_eV_per_angstrom": 0.055, "dopants": {"Li": {"effective_coordination_number": 2.1, "oxygen_bond_angstrom": 1.827, "share_of_its_oxygens_on_Si": 1.0, "share_of_its_oxygens_on_Hf": 0.25}, "Na": {"effective_coordination_number": 4.28, "oxygen_bond_angstrom": 2.354, "share_of_its_oxygens_on_Si": 0.62, "share_of_its_oxygens_on_Hf": 0.5}}, "Si_O_Si_bridges": 42, "oxygens_on_one_Si": 13, "O_O_bonds": 0}, "structure_from_the_learned_potentials": {"cell_angstrom": [10.5, 10.5, 28.0], "elements": "O O Si O Si O O O O O Si Si O O O O O O O Si O O Si O O O O O Si O O O O Si O Si O Si O O Si O O O Si O O O Si O Si Si Si Si Si O O O O O O O O O Si Si Si Si O Si O Si O O O Hf O O O O O O O Hf Hf O O O O O Hf Hf O O O O O O Hf Hf O O Hf O Hf O O Hf Hf O Hf Hf O O Hf O Hf O O Hf O O O O O O Hf O Hf O O Hf O O O Hf O Hf Hf O O Hf Hf O Na O Na O Na O Na Na Li Li Na O", "tags": "111011001000011111000100110010101011101010011011010000000011000001111111212212121112222111212211112111111221122112221222212122221122111211222112111111111111", "positions_angstrom": [[0.259, 3.147, 11.705], [10.198, 4.474, 9.494], [1.412, 0.69, 9.388], [2.556, 7.418, 8.721], [9.179, 2.763, 12.077], [9.806, 7.904, 12.62], [2.048, 0.667, 7.894], [3.734, 3.728, 5.96], [1.372, 9.615, 9.822], [0.396, 8.59, 7.676], [4.088, 7.032, 8.37], [5.14, 9.681, 6.841], [4.251, 5.845, 7.283], [0.68, 1.336, 15.402], [4.486, 0.104, 11.062], [6.427, 9.74, 12.775], [0.166, 7.403, 9.981], [0.469, 5.694, 11.859], [7.866, 5.01, 7.571], [4.957, 4.532, 6.645], [5.914, 10.472, 8.043], [8.306, 10.444, 9.173], [1.022, 4.642, 8.534], [4.654, 8.32, 7.581], [4.129, 2.674, 11.839], [6.393, 8.95, 10.204], [7.579, 8.41, 7.872], [7.849, 2.363, 8.311], [10.35, 8.344, 14.206], [9.134, 9.117, 5.799], [9.068, 9.316, 14.502], [1.551, 3.405, 7.622], [8.548, 6.385, 10.888], [1.189, 8.236, 9.024], [4.434, 3.143, 18.091], [10.007, 6.912, 11.405], [4.599, 8.075, 11.794], [7.139, 3.821, 8.391], [3.598, 5.693, 12.094], [9.204, 5.132, 5.428], [0.671, 4.436, 10.877], [6.347, 9.361, 5.766], [3.873, 10.435, 6.168], [1.998, 4.67, 9.868], [5.503, 9.443, 11.551], [7.524, 7.031, 5.685], [7.06, 4.387, 9.897], [10.431, 1.385, 9.161], [2.306, 0.413, 6.31], [2.298, 1.427, 10.493], [7.704, 5.474, 6.023], [7.001, 9.549, 8.866], [0.225, 5.644, 5.816], [2.143, 3.384, 6.08], [7.676, 8.526, 6.246], [5.615, 3.677, 7.862], [6.231, 4.824, 5.616], [2.024, 1.841, 5.577], [4.773, 6.456, 9.714], [8.513, 1.995, 10.82], [0.423, 7.21, 5.36], [0.58, 5.734, 7.41], [1.295, 9.807, 5.644], [1.266, 4.502, 5.251], [0.193, 8.676, 6.085], [4.74, 6.512, 11.4], [7.505, 5.167, 11.256], [8.815, 1.457, 9.344], [6.202, 5.874, 11.852], [4.008, 1.579, 17.63], [2.923, 0.672, 13.139], [3.472, 1.234, 11.737], [9.176, 6.937, 20.914], [0.362, 3.081, 18.855], [7.426, 9.69, 22.688], [5.679, 8.401, 22.308], [3.79, 0.436, 18.938], [2.181, 4.417, 20.724], [3.657, 8.816, 15.131], [3.93, 2.007, 22.746], [7.456, 5.598, 19.127], [5.39, 5.935, 16.895], [9.236, 1.927, 13.386], [9.183, 3.158, 22.312], [0.428, 0.573, 21.214], [5.684, 4.409, 20.727], [0.432, 2.007, 22.741], [7.238, 3.344, 18.214], [0.425, 0.206, 19.148], [5.88, 8.817, 16.696], [9.177, 8.402, 22.306], [9.145, 9.398, 18.715], [3.924, 9.691, 22.682], [7.428, 7.249, 22.734], [2.37, 2.183, 17.779], [1.748, 10.194, 16.989], [3.817, 5.456, 19.131], [9.314, 5.47, 16.982], [7.428, 5.818, 21.208], [7.567, 1.595, 17.381], [7.58, 0.438, 19.104], [8.316, 4.162, 12.223], [5.807, 9.624, 18.541], [0.502, 5.576, 19.06], [2.124, 9.152, 18.578], [3.925, 7.251, 22.734], [3.928, 4.446, 22.68], [2.227, 4.098, 18.574], [0.522, 1.467, 17.548], [0.424, 9.692, 22.678], [3.927, 5.82, 21.208], [9.27, 0.744, 15.003], [4.13, 8.44, 18.577], [7.432, 2.005, 22.749], [3.929, 0.573, 21.22], [0.43, 4.448, 22.675], [4.295, 7.624, 16.688], [5.682, 9.66, 20.729], [2.179, 6.939, 20.91], [5.683, 3.155, 22.314], [2.181, 1.687, 20.926], [0.196, 8.177, 18.407], [5.678, 6.933, 20.918], [2.32, 7.553, 17.224], [2.176, 9.663, 20.724], [9.18, 4.412, 20.724], [2.181, 3.159, 22.31], [5.681, 1.684, 20.933], [2.472, 0.006, 15.036], [9.23, 0.107, 17.061], [9.179, 1.688, 20.928], [7.43, 0.57, 21.221], [0.019, 7.108, 15.188], [1.713, 4.874, 16.812], [5.652, 0.951, 17.532], [2.177, 8.403, 22.303], [7.484, 8.418, 18.673], [5.648, 4.739, 18.512], [0.427, 5.822, 21.202], [7.433, 4.446, 22.682], [9.172, 9.662, 20.728], [9.139, 4.265, 18.523], [0.575, 6.501, 17.165], [0.429, 7.252, 22.73], [0.014, 3.945, 15.393], [1.153, 9.211, 13.989], [8.924, 6.689, 8.692], [7.435, 1.276, 15.419], [5.657, 10.38, 14.989], [9.36, 2.644, 16.945], [7.492, 6.898, 17.013], [4.156, 3.774, 9.986], [3.887, 4.072, 12.91], [8.004, 9.004, 13.01], [2.847, 7.792, 13.298], [3.781, 1.176, 16.018]]}, "structure_after_r2SCAN": {"cell_angstrom": [10.5, 10.5, 28.0], "elements": "O O Si O Si O O O O O Si Si O O O O O O O Si O O Si O O O O O Si O O O O Si O Si O Si O O Si O O O Si O O O Si O Si Si Si Si Si O O O O O O O O O Si Si Si Si O Si O Si O O O Hf O O O O O O O Hf Hf O O O O O Hf Hf O O O O O O Hf Hf O O Hf O Hf O O Hf Hf O Hf Hf O O Hf O Hf O O Hf O O O O O O Hf O Hf O O Hf O O O Hf O Hf Hf O O Hf Hf O Na O Na O Na O Na Na Li Li Na O", "tags": "111011001000011111000100110010101011101010011011010000000011000001111111212212121112222111212211112111111221122112221222212122221122111211222112111111111111", "positions_angstrom": [[0.256, 3.171, 11.687], [10.191, 4.483, 9.479], [1.412, 0.698, 9.394], [2.556, 7.418, 8.721], [9.175, 2.782, 12.068], [9.764, 7.985, 12.559], [2.048, 0.667, 7.894], [3.734, 3.728, 5.96], [1.381, 9.62, 9.808], [0.396, 8.59, 7.676], [4.088, 7.032, 8.37], [5.14, 9.681, 6.841], [4.251, 5.845, 7.283], [0.647, 1.45, 15.333], [4.439, 0.07, 10.98], [6.379, 9.753, 12.731], [0.157, 7.404, 9.953], [0.456, 5.736, 11.844], [7.866, 5.01, 7.571], [4.957, 4.532, 6.645], [5.914, 10.472, 8.043], [8.301, 10.447, 9.166], [1.022, 4.642, 8.534], [4.654, 8.32, 7.581], [4.242, 2.654, 11.74], [6.361, 8.93, 10.174], [7.579, 8.41, 7.872], [7.849, 2.363, 8.311], [10.356, 8.434, 14.148], [9.134, 9.117, 5.799], [9.058, 9.357, 14.503], [1.551, 3.405, 7.622], [8.551, 6.399, 10.848], [1.189, 8.236, 9.024], [4.393, 3.279, 18.029], [9.989, 6.955, 11.398], [4.545, 8.061, 11.775], [7.139, 3.821, 8.391], [3.632, 5.599, 12.046], [9.204, 5.132, 5.428], [0.663, 4.469, 10.882], [6.347, 9.361, 5.766], [3.873, 10.435, 6.168], [1.99, 4.7, 9.859], [5.451, 9.431, 11.524], [7.524, 7.031, 5.685], [7.052, 4.413, 9.881], [10.428, 1.371, 9.12], [2.306, 0.413, 6.31], [2.297, 1.472, 10.458], [7.704, 5.474, 6.023], [7.001, 9.549, 8.866], [0.225, 5.644, 5.816], [2.143, 3.384, 6.08], [7.676, 8.526, 6.246], [5.615, 3.677, 7.862], [6.231, 4.824, 5.616], [2.024, 1.841, 5.577], [4.777, 6.454, 9.703], [8.52, 2.033, 10.789], [0.423, 7.21, 5.36], [0.58, 5.734, 7.41], [1.295, 9.807, 5.644], [1.266, 4.502, 5.251], [0.193, 8.676, 6.085], [4.736, 6.505, 11.404], [7.508, 5.193, 11.242], [8.82, 1.458, 9.341], [6.219, 5.916, 11.839], [3.96, 1.719, 17.563], [2.929, 0.751, 13.08], [3.501, 1.253, 11.691], [9.13, 7.083, 20.857], [0.31, 3.22, 18.786], [7.381, 9.836, 22.63], [5.633, 8.547, 22.251], [3.737, 0.58, 18.858], [2.135, 4.563, 20.667], [3.601, 8.923, 15.105], [3.884, 2.153, 22.689], [7.417, 5.733, 19.051], [5.35, 6.053, 16.829], [9.191, 1.912, 13.332], [9.137, 3.304, 22.255], [0.382, 0.719, 21.156], [5.638, 4.555, 20.67], [0.386, 2.153, 22.684], [7.192, 3.49, 18.116], [0.393, 0.336, 19.086], [5.83, 8.937, 16.661], [9.131, 8.548, 22.249], [9.093, 9.526, 18.685], [3.878, 9.837, 22.625], [7.382, 7.395, 22.677], [2.33, 2.33, 17.698], [1.707, 10.317, 16.93], [3.77, 5.606, 19.057], [9.281, 5.616, 16.913], [7.382, 5.964, 21.151], [7.512, 1.732, 17.329], [7.536, 0.588, 19.035], [8.32, 4.189, 12.194], [5.757, 9.773, 18.498], [0.467, 5.715, 18.99], [2.072, 9.29, 18.55], [3.88, 7.397, 22.677], [3.882, 4.592, 22.623], [2.197, 4.236, 18.527], [0.485, 1.608, 17.511], [0.378, 9.838, 22.621], [3.881, 5.966, 21.151], [9.246, 0.802, 15.022], [4.086, 8.585, 18.552], [7.386, 2.151, 22.692], [3.883, 0.719, 21.163], [0.384, 4.594, 22.618], [4.256, 7.738, 16.697], [5.636, 9.806, 20.672], [2.133, 7.085, 20.853], [5.637, 3.301, 22.257], [2.135, 1.833, 20.869], [0.137, 8.316, 18.336], [5.632, 7.079, 20.86], [2.278, 7.691, 17.197], [2.13, 9.809, 20.667], [9.135, 4.558, 20.667], [2.135, 3.305, 22.253], [5.636, 1.83, 20.876], [2.427, 0.109, 15.028], [9.2, 0.229, 17.019], [9.133, 1.834, 20.871], [7.384, 0.716, 21.164], [0.097, 7.159, 15.055], [1.696, 5.014, 16.757], [5.6, 1.094, 17.452], [2.131, 8.549, 22.246], [7.428, 8.567, 18.639], [5.601, 4.866, 18.472], [0.382, 5.968, 21.145], [7.387, 4.592, 22.625], [9.126, 9.808, 20.67], [9.082, 4.419, 18.471], [0.548, 6.632, 17.136], [0.383, 7.398, 22.673], [-0.012, 4.074, 15.422], [1.124, 9.332, 13.864], [8.934, 6.672, 8.693], [7.41, 1.36, 15.36], [5.598, 10.521, 15.004], [9.312, 2.751, 16.859], [7.438, 7.031, 17.012], [4.175, 3.924, 10.051], [4.006, 3.967, 12.951], [7.917, 8.998, 13.125], [2.789, 7.764, 13.412], [3.732, 1.317, 15.934]]}, "run_times": ["melt and quench of 2 cells with the learned potential PET-MAD, 64 runs (156 atoms): 2,071 to 7,393 s each on 4 vCPUs (AMD EPYC, Intel Xeon).", "r²SCAN relaxation, 126 runs (156 atoms): 105 to 1,042 s each on 16 vCPUs (AMD EPYC, Intel Xeon).", "HSE06 single point, 4 runs (156 atoms): 309 to 415 s each on 16 vCPUs (AMD EPYC)."]}